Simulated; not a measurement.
{"series": "Ta((CH3)3CN)(N(CH3)2)3* → Ta((CH3)3CN)(N(CH3)2)2* + N(CH3)2*, on the clean faces of conductors", "what_changes": "the face", "about": "These values are gathered from the members' own records, and the series may have further members that aren't given here. A pair of members is compared in the methods that have both. The methods disagree on it if two put it in opposite orders, each by more than any stated margin, and it's otherwise too close to tell if one is within that margin. Signs are counted likewise. A percentage is null where the mean size is within the margin. Agreement between methods doesn't show that they're right.", "quantities": [{"quantity": "the reaction's energy, in eV", "methods_and_checks": ["Plane-wave PAW DFT. rev-vdW-DF2 made the structures and vibrations, from starts that learned potentials proposed, and r²SCAN+rVV10, optB88-vdW and RPBE are single points on those structures. optB88-vdW is close kin to rev-vdW-DF2, so their agreement shows little, and RPBE has no dispersion, so it binds large fragments too weakly. A star marks what is adsorbed. Each fragment is alone in its cell on a clean face, where a film that grows is crowded and rough. Energies are electronic, with no zero-point energy unless they say so. Against 9 binding energies of H, O and small molecules on Ru, Rh and Ir, derived from measurements, the mean absolute error was 0.33 eV (29% of the mean size) in rev-vdW-DF2, 0.49 (43%) in r²SCAN+rVV10, 0.33 (29%) in optB88-vdW and 0.29 (25%) in RPBE. In rev-vdW-DF2, all of them were too strong. RPBE's error is mostly that of NH₃ and two alkanes, which it binds too weakly or not at all. In rev-vdW-DF2, 7 differences between them of over 0.2 eV (0.61 on average) were 25% off, and 100% had the right sign. So rev-vdW-DF2 missed our pass mark (0.2 eV and 25%, with differences under 50% off and 85% right in sign). Trends between faces are barely tested. No measured case had a halogen, a precursor or a large ligand, or was on Mo or a compound. In all 26 whole reactions that were checked against tabulated enthalpies (of metal halides, carbonyls and RuO₄), all four methods put the way from the gaseous precursor to the film too far uphill, by a mean 1.6 to 1.9 eV a molecule (47% to 57% of the mean size). Their spread doesn't show this error, and how it's shared among the steps is unknown."], "members": [{"member": "Al₃Ta(110)", "rev-vdW-DF2": -0.67, "r²SCAN+rVV10": -0.63, "optB88-vdW": -0.63, "RPBE": -1.12}, {"member": "TaSi₂(10-12)", "note": "Ta((CH3)3CN)(N(CH3)2)3* is taken as it lands from the gas, with no full bond from its Ta to the slab. A form with one may be much lower, and may be the one in which it lands on another face.", "rev-vdW-DF2": -1.61, "r²SCAN+rVV10": -1.75, "optB88-vdW": -1.4, "RPBE": -1.04}, {"member": "ε-TaN(10-11)", "rev-vdW-DF2": -1.96, "r²SCAN+rVV10": -2.07, "optB88-vdW": -1.94, "RPBE": -1.86}], "agreement": {"margin": 0.05, "all methods but RPBE": {"on_each_member's_sign": {"agree": 3, "disagree": 0}, "on_each_pair's_order": {"agree": 3, "disagree": 0}}, "all methods": {"on_each_member's_sign": {"agree": 3, "disagree": 0}, "on_each_pair's_order": {"agree": 2, "disagree": 1}}, "r²SCAN+rVV10 against rev-vdW-DF2": {"on_each_member's_sign": {"agree": 3, "disagree": 0}, "on_each_pair's_order": {"agree": 3, "disagree": 0}, "mean_difference": -0.07, "mean_absolute_difference_as_percent_of_the_mean_size": 6.8, "mean_absolute_difference_in_changes_between_members_as_percent_of_their_mean_size": 14.0}, "optB88-vdW against rev-vdW-DF2": {"on_each_member's_sign": {"agree": 3, "disagree": 0}, "on_each_pair's_order": {"agree": 3, "disagree": 0}, "mean_difference": 0.09, "mean_absolute_difference_as_percent_of_the_mean_size": 6.4, "mean_absolute_difference_in_changes_between_members_as_percent_of_their_mean_size": 14.7}, "RPBE against rev-vdW-DF2": {"on_each_member's_sign": {"agree": 3, "disagree": 0}, "on_each_pair's_order": {"agree": 2, "disagree": 1}, "mean_difference": 0.0733, "mean_absolute_difference_as_percent_of_the_mean_size": 26.4, "mean_absolute_difference_in_changes_between_members_as_percent_of_their_mean_size": 79.1}}}, {"quantity": "the barrier, as the rise from the reactants to the highest of them, the top and the products, in eV", "methods_and_checks": ["Plane-wave PAW DFT. rev-vdW-DF2 made the structures and vibrations, from starts that learned potentials proposed, and r²SCAN+rVV10, optB88-vdW and RPBE are single points on those structures. optB88-vdW is close kin to rev-vdW-DF2, so their agreement shows little, and RPBE has no dispersion, so it binds large fragments too weakly. A star marks what is adsorbed. Each fragment is alone in its cell on a clean face, where a film that grows is crowded and rough. Energies are electronic, with no zero-point energy unless they say so. Against 15 barriers of small molecules on Ru, Rh, Ir and NiAl, derived from measurements (three are those of functionals that match molecular beams, one of them RPBE), the mean absolute error was 0.41 eV (46% of the mean size) in rev-vdW-DF2, 0.50 (55%) in r²SCAN+rVV10, 0.35 (39%) in optB88-vdW and 0.16 (18%) in RPBE. On average rev-vdW-DF2 put the 7 from the gas 0.56 eV (77%) too low, the 5 splittings on the surface 0.29 eV (31%) too low and the 3 recombinations 0.28 eV (22%) too high. In rev-vdW-DF2, 29 differences between them of over 0.2 eV (0.87 on average) were 58% off, and 86% had the right sign. So rev-vdW-DF2 missed our pass mark (0.2 eV and 25%, with differences under 50% off and 85% right in sign). RPBE met it. Trends between faces are barely tested. No measured case had a halogen, a precursor or a large ligand, or was on Mo or a silicide. In all 26 whole reactions that were checked against tabulated enthalpies (of metal halides, carbonyls and RuO₄), all four methods put the way from the gaseous precursor to the film too far uphill, by a mean 1.6 to 1.9 eV a molecule (47% to 57% of the mean size). Their spread doesn't show this error, and how it's shared among the steps is unknown."], "members": [{"member": "Al₃Ta(110)", "rev-vdW-DF2": 0.63, "r²SCAN+rVV10": 0.68, "optB88-vdW": 0.63, "RPBE": 0.45}, {"member": "TaSi₂(10-12)", "note": "Ta((CH3)3CN)(N(CH3)2)3* is taken as it lands from the gas, with no full bond from its Ta to the slab. A form with one may be much lower, and may be the one in which it lands on another face.", "rev-vdW-DF2": 0.53, "r²SCAN+rVV10": 0.56, "optB88-vdW": 0.57, "RPBE": 0.73}, {"member": "ε-TaN(10-11)", "rev-vdW-DF2": 0.05, "r²SCAN+rVV10": 0.08, "optB88-vdW": 0.04, "RPBE": 0.0}], "agreement": {"margin": 0.05, "all methods but RPBE": {"on_each_member's_sign": {"agree": 2, "disagree": 0, "too_close_to_tell": 1}, "on_each_pair's_order": {"agree": 3, "disagree": 0}}, "all methods": {"on_each_member's_sign": {"agree": 2, "disagree": 0, "too_close_to_tell": 1}, "on_each_pair's_order": {"agree": 2, "disagree": 1}}, "r²SCAN+rVV10 against rev-vdW-DF2": {"on_each_member's_sign": {"agree": 2, "disagree": 0, "too_close_to_tell": 1}, "on_each_pair's_order": {"agree": 3, "disagree": 0}, "mean_difference": 0.0367, "mean_absolute_difference_as_percent_of_the_mean_size": 9.1, "mean_absolute_difference_in_changes_between_members_as_percent_of_their_mean_size": 3.4}, "optB88-vdW against rev-vdW-DF2": {"on_each_member's_sign": {"agree": 2, "disagree": 0, "too_close_to_tell": 1}, "on_each_pair's_order": {"agree": 3, "disagree": 0}, "mean_difference": 0.01, "mean_absolute_difference_as_percent_of_the_mean_size": 4.1, "mean_absolute_difference_in_changes_between_members_as_percent_of_their_mean_size": 8.6}, "RPBE against rev-vdW-DF2": {"on_each_member's_sign": {"agree": 2, "disagree": 0, "too_close_to_tell": 1}, "on_each_pair's_order": {"agree": 2, "disagree": 1}, "mean_difference": -0.01, "mean_absolute_difference_as_percent_of_the_mean_size": 35.5, "mean_absolute_difference_in_changes_between_members_as_percent_of_their_mean_size": 65.5}}}]}